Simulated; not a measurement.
{"formula": "Pt6CuZn3", "space_group": "P2_1/m", "property": "orbital make-up of the electronic states", "method": {"name": "r²SCAN, with Löwdin's projections of the states", "program": "our DFT code", "known_error": "In our tests on 61 crystals, our DFT code and VASP agreed within 0.05 eV on a centre and 1 point on a share nine times in ten, but another choice of orbitals often changes a share by 10 to 60% of itself, and typically moves a centre by 0.1 eV, or by 0.3 for an early metal's d and 0.7 for a metal's p."}, "notes": ["Our DFT code projects the states on free atoms' orbitals, made orthogonal by Löwdin's method, and our own script averages over energy, so counts and shares are approximate.", "A shell's centre is the mean energy of the middle 80% of its filled states, over all its element's atoms, and its marks are the means around their 10% and 90% points. Its count includes its share of the bonds, so a formally empty shell has one too.", "In our tests against measurement (in arXiv:1505.05245 and arXiv:2007.11150), r²SCAN put the d states of Zn and Cd 1.6 to 3.2 eV too high.", "Energies are from the Fermi level, and states are counted down to −12 eV, or −17 for Zn 3d. A shell may have gaps between its marks, so its centre is a mean and needn't be a level. Weight in a distant band can pull a mark far out, and the centre too.", "Densities of states are of both spins, and are converged to about 5%, except beside narrow peaks and in dips. Those at the Fermi level are averaged over about 0.1 eV, so beside a steep edge they take in its tail.", "The rest of the states lies in shells that aren't named, such as most elements' outer s, or in no orbital, as between the atoms. Most metals' empty p shells aren't projected on, so their neighbours' counts and shares take in part of that weight.", "These states are calculated without spin–orbit coupling, which would split Pt 5d."], "structure": {"cell": {"a": 7.262, "b": 4.447, "c": 9.552, "beta": 111.56}, "sites": [["Pt", "2e", 0.0373, 0.25, 0.4236], ["Pt", "2e", 0.2411, 0.25, 0.0146], ["Pt", "2e", 0.3466, 0.25, 0.3267], ["Pt", "2e", 0.4298, 0.25, 0.6363], ["Pt", "2e", 0.6486, 0.25, 0.2127], ["Pt", "2e", 0.8336, 0.25, 0.8246], ["Cu", "2e", 0.5371, 0.25, 0.9257], ["Zn", "2e", 0.1311, 0.25, 0.7224], ["Zn", "2e", 0.7267, 0.25, 0.5219], ["Zn", "2e", 0.9489, 0.25, 0.1214]], "relaxed_in": "r²SCAN", "starting_structure": "a calculated one from the Alexandria database"}, "values": {"filled_shells": {"Pt 5d": {"electrons_per_atom": 9.2, "centre_eV": -3.15, "lower_mark_eV": -5.8, "upper_mark_eV": -0.9}, "Cu 3d": {"electrons_per_atom": 9.7, "centre_eV": -2.36, "lower_mark_eV": -4.2, "upper_mark_eV": -1.0}, "Zn 3d": {"electrons_per_atom": 10.0, "centre_eV": -7.22, "lower_mark_eV": -7.6, "upper_mark_eV": -6.0}}, "states_at_the_fermi_level_per_eV_per_atom": 0.54, "mean_states_per_eV_per_atom_in_ranges_from_the_fermi_level": {"−1.5 to 0 eV": 1.07, "−0.3 to 0 eV": 0.73, "0 to 0.3 eV": 0.38, "0 to 1.5 eV": 0.3}, "shares_at_the_fermi_level_percent": {"Pt 5d": 74, "Cu 3d": 5, "Zn 3d": 1, "the rest": 20}, "states_at_the_fermi_level_per_eV_per_atom_of_its_element": {"Pt 5d": 0.66, "Cu 3d": 0.28, "Zn 3d": 0.009}}, "ground_state": {"method": "r²SCAN", "program": "our DFT code", "energy_above_hull_meV_per_atom": 63, "magnetic_order": "none"}, "notes_on_the_results": {"notes": ["Within 1.5 eV of the Fermi level the density of states, per eV and atom and averaged over about 0.1 eV, is highest (1.63) at −1.20 eV. Within 1.5 eV of the Fermi level it is lowest (0.24) at +1.30 eV."]}, "run_times": {"this_property": ["Our DFT code, r²SCAN single point with density of states (20 atoms, 192 k-points, 1,200-point k-mesh for the density of states): 3.4 min on 16 vCPUs (Intel Xeon)."]}}